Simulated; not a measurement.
{"formula": "ScZrPd6", "space_group": "P4/mmm", "property": "Bader charges", "method": {"name": "r²SCAN, with Bader's analysis of the density", "program": "our DFT code", "known_error": "In our tests on over 100 crystals, our DFT code's and VASP's mean charges of an element differed by 0.01 e in the median, and by about 0.3 e at most, in perchlorates, where our DFT code's match a calculation with all the electrons."}, "notes": ["A Bader charge is not an oxidation state: in a salt it's usually smaller, and in an alloy it also counts how the atoms share the space.", "Our own script averages the atoms' charges, and gives any maximum of the density on a bond between two like atoms of a non-metal or metalloid to those atoms.", "Electrons between the atoms, as in an electride, count as an atom's unless the density has a maximum there."], "structure": {"cell": {"a": 3.983, "c": 7.976}, "sites": [["Sc", "1a", 0, 0, 0], ["Zr", "1b", 0, 0, 0.5], ["Pd", "1c", 0.5, 0.5, 0], ["Pd", "1d", 0.5, 0.5, 0.5], ["Pd", "4i", 0, 0.5, 0.2506]], "relaxed_in": "r²SCAN", "starting_structure": "a calculated one from the Alexandria database"}, "values": {"mean_charges_e": {"Sc": 1.66, "Zr": 1.81, "Pd": -0.58}, "mean_basin_volumes_Å3": {"Sc": 10.0, "Zr": 12.4, "Pd": 17.4}}, "ground_state": {"method": "r²SCAN", "program": "our DFT code", "energy_above_hull_meV_per_atom": 0, "magnetic_order": "none"}, "run_times": {"this_property": ["Our DFT code, r²SCAN single point with Bader charges (8 atoms, 810 k-points): 25 s on 4 vCPUs (AMD EPYC)."]}}